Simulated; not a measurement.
{"formula": "LaNbO4", "space_group": "C2/c", "property": "vacancy", "of": {"defect": "La vacancy", "charge": 0}, "method": {"name": "r²SCAN supercell, relaxed in a fixed cell", "program": "dft", "known_error": "In 25 pure metals the vacancy's energy was 0.3 eV from the measured one on average and up to 1.1 eV off, and five vacancies other than O's in compounds with a gap were 0.2 to 1.1 eV too low; no alloy or metallic compound was checked, and of magnetic compounds only two oxides, whose O vacancies were 0.3 and 0.9 eV too high."}, "notes": ["Those differ slightly, which adds to the error of any difference between the runs, and can by itself fail a check.", "It is in a supercell of 60 atoms that repeats every 10.3 Å.", "In the compound the chemical potential of La is at most its element's, and wherever it is lower, the vacancy costs less by as much.", "Only the neutral defect was calculated, though in a crystal with a gap a charged one may cost less.", "The remaining notes are on the crystal's structure and ground state.", "In a wide-gap oxide of Ti, V, Nb, Ta, Mo or W, the gap in r²SCAN is typically 0 to 15% below the measured edge of absorption, by our tests."], "caution": "Some of these results are doubtful; see the notes after them.", "values": {"formation_energy_with_its_atom_put_in_its_element_eV": 14.34, "the_same_with_no_atom_moved_eV": 16.86, "element_as": "double hcp La (space group P6_3/mmc)", "change_of_net_moment_muB": 1.0}, "structure": {"cell": {"a": 7.401, "b": 11.563, "c": 5.241, "beta": 131.53}, "sites": [["La", "4e", 0, 0.1287, 0.25], ["Nb", "4e", 0, 0.6069, 0.25], ["O", "8f", 0.1497, 0.2949, 0.6602], ["O", "8f", 0.2386, 0.4665, 0.179]], "relaxed_in": "r²SCAN", "starting_structure": "a measured one from the Crystallography Open Database"}, "ground_state": {"method": "r²SCAN", "program": "dft", "energy_above_hull_meV_per_atom": 0, "magnetic_order": "none"}, "notes_on_the_results": {"notes": ["Relaxing moves the nearest atoms: 8 O by between 0.27 Å inwards and 0.37 Å outwards. That counts only the distance from the site, and the whole move is up to 1.09 Å. The distances that shorten by 0.4 Å or more, to under 3.6 Å, are 4 Nb–O from 2.60 to 2.14 Å, 1 O–O from 3.42 to 1.32 Å, 2 Nb–O from 3.22 to 2.38 Å, 2 Nb–Nb from 4.32 to 3.56 Å, 4 Nb–O from 3.22 to 2.57 Å, 6 La–O from 3.97 to 3.16 Å and 25 more, which may include new bonds. Further out, 6 O move by 0.7 to 0.8 Å.", "The crystal's gap in r²SCAN is 4.32 eV, and the vacancy leaves 1.0 empty states in it, about 1.7 eV above the valence band. Further empty levels lie down to about 0.2 eV under the conduction band, and its filled levels lie up to about 0.2 eV above the valence band.", "Many real oxides, nitrides and halides trap a hole on one or two anions beside a cation's vacancy, and a functional without exact exchange tends to spread it. So such a vacancy's empty levels may lie much deeper in the gap, and nothing here shows that it is a shallow acceptor.", "A learned potential (PET-OMat) gave DFT its first guess. It also pushed the atoms around this vacancy to look for other minima, and the lowest that it reached in that way led DFT to the form that counts. Such a search can miss a still lower one. Four further starting structures for DFT had a new bond between two of the vacancy's anions. Those gave no clearly lower form. Also relaxed: the same site from a starting structure with bonded anions, 0.17 eV higher (its largest move is O's 1.46 Å, its shortest new contact is O–O at 1.32 Å and its highest filled level lies about 0.7 eV above the valence band); the same site from a starting structure with bonded anions, 0.40 eV higher (its largest move is O's 1.52 Å and its shortest new contact is O–O at 1.33 Å); the same site from a starting structure with bonded anions, 0.57 eV higher (its largest move is O's 2.01 Å, its shortest new contact is O–O at 1.32 Å and its highest filled level lies about 0.6 eV above the valence band); the same site from a starting structure with bonded anions, 0.86 eV higher; the same site from the undistorted crystal, 1.35 eV higher."]}, "run_times": {"this_property": ["The learned potential PET-OMat, relaxations of a supercell with a vacancy (59 atoms, 1 defect position): 97 s on 16 vCPUs (AMD EPYC).", "r²SCAN relaxation in a fixed cell, 13 runs (2×2×2 k-mesh): from 27 s (59 atoms, 7 steps) to 3.2 min (59 atoms, spin-polarised, 23 steps) on 16 vCPUs (AMD EPYC), summing to 16 min.", "r²SCAN single point, 14 runs (59 atoms, spin-polarised): from 20 s (2×2×2 k-mesh) to 54 s (24 k-points) on 16 vCPUs (AMD EPYC), summing to 7.4 min.", "r²SCAN single point, 2 runs (12 atoms): 11 s (40 k-points) and 27 s (120 k-points) on 4 vCPUs (AMD EPYC).", "r²SCAN single point, 2 runs (59 atoms, 2×2×2 k-mesh, spin-polarised): 75 s to 1.8 min each on 16 vCPUs (AMD EPYC).", "Together these used 7.6 vCPU-hours.", "Its runs, timed or not, include those on the perfect crystal, but not any shared ones behind its element's energy."]}}